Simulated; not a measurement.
{"formula": "CuCrF5", "space_group": "C2/c", "property": "refractive index and optical absorption", "method": {"name": "r²SCAN+U by independent particles, moved to HSE06's gap, without excitons, local fields, phonons or spin–orbit coupling", "program": "dft", "known_error": "We have no test on magnets, and in our tests on 54 other crystals with direct gaps over 1.2 eV, it missed the refractive index measured below the gap by 3% on average."}, "notes": ["The onsets share the error of HSE06's gap. In our tests on 44 magnetic insulators of 3d metals, HSE06 missed the measured gap, mostly an edge of absorption, by 0.7 eV on average, and was usually too wide.", "The remaining notes are on the crystal's structure and ground state.", "r²SCAN+U can choose the wrong magnetic order, or give one to a crystal that really has none."], "caution": "Some of these results are doubtful; see the notes after them.", "values": {"refractive_index_at_long_wavelengths": 1.56, "electronic_permittivity": 2.43, "refractive_index_at_589_nm": 1.58, "refractive_index_at_589_nm_by_polarisation": {"along c": 1.54, "perpendicular to the bc plane": 1.57, "along b": 1.61}, "birefringence_at_long_wavelengths": 0.062, "birefringence_at_589_nm": 0.069, "abbe_number": 42, "onset_of_direct_absorption_at_1_per_μm_eV": 4.23, "onset_above_band_gap_eV": 0.46, "onset_of_direct_absorption_at_10_per_μm_eV": 4.87, "direct_absorption_at_589_nm_per_μm": 0, "efficiency_of_an_ideal_solar_cell_0.5_μm_thick_by_direct_absorption_percent": 0.0}, "structure": {"cell": {"a": 8.289, "b": 6.191, "c": 7.346, "beta": 116.18}, "sites": [["Cu", "4e", 0, 0.4733, 0.25], ["Cr", "4a", 0, 0, 0], ["F", "4e", 0, 0.0939, 0.25], ["F", "8f", 0.0253, 0.2983, 0.9654], ["F", "8f", 0.253, 0.0445, 0.6377]], "relaxed_in": "r²SCAN+U (U = 1 eV on Cr)", "starting_structure": "a calculated one from the Open Quantum Materials Database"}, "ground_state": {"method": "r²SCAN+U", "program": "dft", "energy_above_hull_meV_per_atom": 58, "magnetic_order": "antiferromagnetic"}, "notes_on_the_results": {"notes": ["Every transition is moved up by 2.89 eV, which makes the least direct gap 3.77 eV, as in HSE06. That is also its band gap.", "The transition across r²SCAN+U's least direct gap is forbidden or nearly so: its Kane energy 2|p|²/m is under 0.01 eV. No transition at that point up to 3.0 eV higher has a mean Kane energy of 1 eV.", "Direct absorption that is under 1 per μm, but can still matter in a thick piece, begins at the least direct gap of 3.77 eV.", "Some polarisation reaches 1 per μm at 4.15 eV, and at 4.48 eV all of them do, a spread of 0.34 eV. The first polarisation lies along b and the last at 37° from a, 90° apart.", "Up to 11 eV, the mean ε₂, smoothed, has peaks of 0.97 at 5.1 eV, 1.6 at 8.5 eV, 1.8 at 9.1 eV and 1.6 at 9.9 eV.", "The shift exceeds the gap that it corrects, so the strength of the absorption near the edge is uncertain. Where that absorption is strong, the index is uncertain too, even at long wavelengths. In a magnet one shift for all transitions is crude, and those within an ion's own shell, which colour many such crystals, are missing.", "The remaining notes are on the crystal's structure and ground state.", "The crystal has moments on Cu, which has no U, and in our tests on such compounds the gap in r²SCAN+U was typically a third of HSE06's."]}, "run_times": {"this_property": ["HSE06 single point with band energies (28 atoms, 24 k-points, bands at 4 k-points, spin-polarised): 75 s on 16 vCPUs (AMD EPYC).", "r²SCAN+U single point with independent-particle optics, 2 runs (28 atoms, 120 k-points, spin-polarised): 36 s (1 k-point for the optics, 55 empty bands) and 18 min (97 empty bands) on 16 vCPUs (AMD EPYC).", "Together these used 5.3 vCPU-hours."]}}